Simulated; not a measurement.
{"formula": "LaIr2Si", "space_group": "I4_1/amd", "property": "Bader charges", "method": {"name": "r²SCAN, with Bader's analysis of the density", "program": "our DFT code", "known_error": "In our tests on over 100 crystals, our DFT code's and VASP's mean charges of an element differed by 0.01 e in the median, and by about 0.3 e at most, in perchlorates, where our DFT code's match a calculation with all the electrons."}, "notes": ["Sites are numbered by element in the order of the structure's list, and are given only where an element's atoms differ by 0.05 e or more.", "A Bader charge is not an oxidation state: in a salt it's usually smaller, and in an alloy it also counts how the atoms share the space.", "Our own script averages the atoms' charges, and gives any maximum of the density on a bond between two like atoms of a non-metal or metalloid to those atoms.", "Electrons between the atoms, as in an electride, count as an atom's unless the density has a maximum there.", "The values leave out spin–orbit coupling."], "structure": {"origin_choice": 2, "cell": {"a": 4.142, "c": 35.39}, "sites": [["La", "8e", 0, 0.25, 0.0496], ["Ir", "4a", 0, 0.75, 0.125], ["Ir", "4b", 0, 0.25, 0.375], ["Ir", "8e", 0, 0.25, 0.228], ["Si", "8e", 0, 0.25, 0.1605]], "relaxed_in": "r²SCAN", "starting_structure": "a calculated one, made by putting other elements into a structure from the Materials Project or the Crystallography Open Database and relaxing it with the learned potential PET-OMat"}, "values": {"mean_charges_e": {"La": 1.64, "Ir": -1.39, "Si": 1.15}, "charges_of_unlike_sites_e": {"Ir1": -1.45, "Ir2": -1.44, "Ir3": -1.35}, "mean_basin_volumes_Å3": {"La": 19.6, "Ir": 23.0, "Si": 10.2}}, "ground_state": {"method": "r²SCAN", "program": "our DFT code", "energy_above_hull_meV_per_atom": 0, "magnetic_order": "none"}, "run_times": {"this_property": ["Our DFT code, r²SCAN single point with Bader charges (16 atoms, 288 k-points): 1.8 min on 4 vCPUs (Intel Xeon)."]}}